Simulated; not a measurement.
{"formula": "SrO", "space_group": "Fm-3m", "property": "the optical frequencies, with the atoms that move in each", "method": {"name": "lattice dynamics at Γ, starting from the crystal as relaxed in BEEF-vdW", "program": "VASP 6.6.1", "run_in": "BEEF-vdW", "as_run": ["VASP calculated the vibrations at Γ from displacements in BEEF-vdW, for the relaxed crystal."], "in_general": "The harmonic frequencies at the zone centre of the primitive cell are calculated in the ground state's own method and magnetic order, for a metal or an insulator. They leave out the longitudinal shift, anharmonicity and the rest of the zone, so they can't show that a crystal is stable. Against 15 or more crystals' measurements, r²SCAN's and HSE06's highest frequency was typically 2 or 3% off, more if soft. Our DFT code gives the force constants, or VASP the forces on displaced atoms, from which our own scripts take them. The scripts impose the crystal's symmetry and the acoustic sum rule, and find the modes."}, "notes": ["VASP calculated the vibrations at Γ from displacements in BEEF-vdW, for the relaxed crystal."], "structure": {"cell": {"a": 5.222}, "sites": [["Sr", "4a", 0, 0, 0], ["O", "4b", 0.5, 0.5, 0.5]], "relaxed_in": "BEEF-vdW", "starting_structure": "a measured one from the Crystallography Open Database"}, "values": {"lowest_optical_vibration_at_Γ_in_cm⁻¹": 194, "highest_vibration_at_Γ_without_the_longitudinal_shift_in_cm⁻¹": 194}, "notes_on_the_results": {"notes": ["Optical vibrations at Γ in cm⁻¹: 194 (×3). Its kinetic energy is 85% O and 15% Sr. In a polar crystal these are the transverse frequencies.", "Each element's frequency in cm⁻¹, if one of its atoms moved in every primitive cell, all in step, with the other atoms held, as a root mean square over sites and directions: Sr 76 and O 179. That leaves out the forces between an atom and its own copies, the nearest 3.7 Å away, so an atom that moved alone could be far faster. The root mean square of all the frequencies at Γ, with the three acoustic ones as zero, is 137 cm⁻¹."]}, "run_times": {"this_calculation": ["VASP, BEEF-vdW forces in one displaced cell for Γ phonons, 2 runs (2 atoms, 6×6×6 k-mesh): 27 to 28 s each on 16 vCPUs (AMD EPYC)."]}}